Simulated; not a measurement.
{"formula": "AlAs", "space_group": "F-43m", "property": "point defect", "of": {"defect": "Se on As's site"}, "method": {"name": "HSE06 supercell at one k-point, with the atoms relaxed from where r²SCAN left them after a search in PBEsol, and corrected for its size, with r²SCAN's changes of energy in a larger supercell of 128 atoms", "program": "VASP 6.6.1, with our DFT code for the band gap and the permittivities, and pydefect 0.10.1 for the correction", "known_error": "Twenty donors' levels were 0.13 eV from measured ones on average, but the eight deeper than 0.1 eV were 0.3 off and the worst 1.2; those tests had no larger supercell and no relaxation in the hybrid."}, "notes": ["Charges from +1 to −1 were calculated, in a supercell of 54 atoms whose images lie 12.0 Å apart. There, at one mean-value k-point, away from Γ, VASP relaxed nine defect structures with PBEsol, and then, with r²SCAN, the best at each charge that the defect held. A relaxation stops, often at its first step in the second functional, once it is predicted to gain under 4 meV more in the first or 8 meV in the second, and that gain is counted. One that runs out of steps may have up to 50 meV left. The size correction (after Kumagai and Oba) uses a static permittivity of 10.2.", "A DX centre isn't ruled out, since the search has missed that deep state of charge −1 in other such donors. Only the nearest neighbours are listed, so longer bonds may be left out.", "A shallow level's depth isn't the hybrid's own, since the model takes its mass and permittivity from the study in r²SCAN.", "The remaining notes are on the crystal's structure and ground state.", "The gap in r²SCAN is typically 20 to 30% too narrow, by our tests."], "structure": {"cell": {"a": 5.678}, "sites": [["Al", "4a", 0, 0, 0], ["As", "4c", 0.25, 0.25, 0.25]], "relaxed_in": "r²SCAN", "starting_structure": "a measured one from the Crystallography Open Database"}, "values": {"host_band_gap_eV": 2.09, "stable_charges": [1, 0], "further_charges_may_be_stable": true, "transition_levels": [{"charges": "+1/0", "above_valence_band_eV": 2.05, "below_conduction_band_eV": 0.04, "kind": "shallow donor"}]}, "ground_state": {"method": "r²SCAN", "program": "our DFT code", "energy_above_hull_meV_per_atom": 0, "magnetic_order": "none"}, "notes_on_the_results": {"notes": ["VASP then relaxed the perfect cell and three of the defect's structures in HSE06, on the same lattice. The perfect cell's atoms hardly moved. The valence-band top is the perfect cell's highest level, moved by r²SCAN's step from its k-point to the true top, and the gap of 2.1 eV is HSE06's by our DFT code.", "With r²SCAN, VASP also relaxed the states that are stable or nearly so in a larger supercell, of 128 atoms whose images lie 16.1 Å apart, and corrected them likewise. That changed their energies by 0.00 eV at +1 and −0.14 eV at 0. HSE06 wasn't run in that cell, and its energies at those charges are given the same changes.", "As the Fermi level rises through the gap, the defect's charge goes from +1 to 0. (+1/0) is shallow: no deeper state of its electron was found, and a hydrogen-like model with a calculated band mass of 0.33 free-electron masses binds it by roughly 0.043 eV. No negative state was found to be stable in the gap (though the crossing (+1/−1) lies only 0.27 eV inside the conduction band).", "Counting from the valence-band top, the study from r²SCAN's energies, in the same gap, has (+1/0) shallow, about 0.043 eV from the conduction-band bottom by a hydrogen-like model.", "At a charge of +1, it has 4 Al at 2.55 Å, where As had 4 Al at 2.46 Å.", "At a charge of −1 it can rearrange, but the best such structure that was found misses being stable by 0.59 eV where it comes nearest: it has 3 Al at 2.47 Å, where As had 4 Al at 2.46 Å, and one Al atom has moved 1.3 Å away from the defect's site.", "The defect's own relaxation in HSE06 gained 0.00 eV at +1, 0.00 eV at 0 and 0.01 eV at −1."]}, "run_times": {"this_property": ["Our DFT code, r²SCAN single point (2 atoms, 6×6×6 k-mesh): 4 s on 4 vCPUs (AMD EPYC).", "Our DFT code, HSE06 single point with band energies (2 atoms, 6×6×6 k-mesh, bands at 1 k-point): 5 s on 16 vCPUs (AMD EPYC).", "Our DFT code, r²SCAN single point with band energies (2 atoms, 7×7×7 k-mesh, bands at 4 k-points): 5 s on 4 vCPUs (AMD EPYC).", "Our DFT code, r²SCAN DFPT Γ-point phonons, permittivity and Born charges with their ground state (2 atoms, 7×7×7 k-mesh, 7×7×7 k-mesh for the density and further k-points of its own for the field's response): 6 s on 4 vCPUs (AMD EPYC).", "pydefect, finite-size charge corrections, 11 runs: 2 s each on 4 vCPUs (Intel Xeon), summing to 22 s.", "Its runs, timed or not, include those on the perfect crystal, and the semilocal search for the defect's structures."]}}